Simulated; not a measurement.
{"formula": "RbTl2CaCl5", "space_group": "Immm", "property": "refractive index and optical absorption", "method": {"name": "r²SCAN+rVV10 by independent particles, moved to HSE06's gap, without excitons, local fields, phonons or spin–orbit coupling", "program": "dft", "known_error": "In our tests on 54 crystals with direct gaps over 1.2 eV, it missed the refractive index measured below the gap by 3% on average, while Abbe numbers were about a quarter too high, and absorption near the edge was often only half the measured."}, "notes": ["If p, d or f levels of Tl form a band edge, spin–orbit coupling mixes them, which can shrink the spread between polarisations.", "The onsets share the error of HSE06's gap. In our tests on ten halides of Tl or Pb, HSE06 without spin–orbit coupling missed the measured gap by 0.3 eV on average, either way.", "In our tests on five halides of Tl or Pb, HSE06's gap with the coupling was 0.4 to 1.0 eV narrower than the measured one.", "Coordinates of k are in the reciprocal axes of the conventional cell.", "The remaining notes are on the crystal's structure and ground state.", "Without spin–orbit coupling, the gap in r²SCAN+rVV10 of a halide of Tl or Pb is typically about 10% too narrow.", "With spin–orbit coupling a gap in r²SCAN+rVV10 is usually too narrow, so it needn't be nearer the real one than the gap without."], "caution": "Some of these results are doubtful; see the notes after them.", "structure": {"cell": {"a": 5.167, "b": 7.39, "c": 15.28}, "sites": [["Rb", "2a", 0, 0, 0], ["Tl", "4j", 0.5, 0, 0.2906], ["Ca", "2c", 0.5, 0.5, 0], ["Cl", "2d", 0.5, 0, 0.5], ["Cl", "8l", 0, 0.2532, 0.3721]], "relaxed_in": "r²SCAN+rVV10", "starting_structure": "a calculated one from the Alexandria database"}, "values": {"refractive_index_at_long_wavelengths": 1.79, "electronic_permittivity": 3.2, "refractive_index_at_589_nm": 1.83, "refractive_index_at_589_nm_by_polarisation": {"along a": 1.81, "along b": 1.81, "along c": 1.87}, "birefringence_at_long_wavelengths": 0.056, "birefringence_at_589_nm": 0.062, "abbe_number": 27, "onset_of_direct_absorption_at_1_per_μm_eV": 4.98, "onset_above_band_gap_eV": 0.01, "onset_of_direct_absorption_at_10_per_μm_eV": 5.41, "direct_absorption_at_589_nm_per_μm": 0, "efficiency_of_an_ideal_solar_cell_0.5_μm_thick_by_direct_absorption_percent": 0.0}, "ground_state": {"method": "r²SCAN+rVV10", "program": "dft", "energy_above_hull_meV_per_atom": 66, "magnetic_order": "none"}, "notes_on_the_results": {"notes": ["Every transition is moved up by 0.60 eV, which makes the least direct gap 4.97 eV, as in HSE06. That is also its band gap, to within 0.02 eV.", "The transition across r²SCAN+rVV10's least direct gap, at a point near k = (0, 0.13, 1), is allowed: its Kane energy 2|p|²/m is 1.34 eV, as a mean over polarisations (0.00 along a, 0.00 along b and 4.0 along c).", "Some polarisation reaches 1 per μm at 4.97 eV, and at 5.36 eV all of them do, a spread of 0.38 eV. By axis, it is first reached at 5.36 eV along a, 5.22 eV along b and 4.97 eV along c.", "Up to 12 eV, the mean ε₂, smoothed by 0.1 eV, has 5 peaks, of which the lowest in energy and the most prominent are 2.4 at 5.6 eV, 5.5 at 6.6 eV, 5.0 at 7.6 eV and 2.8 at 9.1 eV.", "Spin–orbit coupling, which is left out, narrows the least direct gap by 0.31 eV, and may move the onsets by as much."]}, "run_times": {"this_property": ["HSE06 single point with band energies (9 atoms, 16 k-points, bands at 7 k-points): 17 s on 16 vCPUs (Intel Xeon).", "r²SCAN+rVV10 single point with independent-particle optics (9 atoms, 72 k-points, 36-point k-mesh for the optics, 96 bands, k·p interpolation between the k-points): 64 s on 4 vCPUs (Intel Xeon).", "r²SCAN+rVV10 single point with independent-particle optics (9 atoms, 72 k-points, 1 k-point for the optics, 30 empty bands): 43 s on 4 vCPUs (Intel Xeon).", "Together these used 12 vCPU-minutes."]}}